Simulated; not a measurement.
{"formula": "CsTlSiS3", "space_group": "P-1", "property": "electric field gradients and quadrupole couplings", "method": {"name": "r²SCAN+rVV10", "program": "dft", "known_error": "In our tests on 74 crystals, 83 quadrupole couplings of various elements lay typically 10% from the measured ones, and within 25% four times in five, though small ones can be far off."}, "notes": ["The gradients are for atoms at rest. Vzz is the tensor's principal value of largest size. A coupling is the size of eQVzz/h, for the isotope's tabulated quadrupole moment Q (Stone, IAEA, INDC(NDS)-0833, 2021). A site's number counts its element's sites in the structure's order.", "Spin–orbit coupling is left out, which can move the gradients at and beside Tl. In our tests it moved some heavy elements' by next to nothing, and Bi's in Bi₂Se₃ by over half.", "We haven't compared a gradient at Tl with measurement, so the known error doesn't cover it.", "The remaining notes are on the crystal's structure and ground state.", "The gap in r²SCAN+rVV10 is typically 20 to 30% too narrow, by our tests."], "caution": "Some of these results are doubtful; see the notes after them.", "values": {"sites": {"Cs": {"Vzz_1e21_V_per_m2": 3.83, "asymmetry": 0.47, "isotope": "133Cs", "quadrupole_coupling_size_MHz": 0.318, "highest_NQR_line_MHz": 0.067}, "Tl": {"Vzz_1e21_V_per_m2": -14.3, "asymmetry": 0.37}, "Si": {"Vzz_1e21_V_per_m2": 2.77, "asymmetry": 0.91}, "S1": {"Vzz_1e21_V_per_m2": -11.1, "asymmetry": 0.71, "Vzz_axis": "at 88° to its shortest bond (to Si)", "isotope": "33S", "quadrupole_coupling_size_MHz": 18.7, "highest_NQR_line_MHz": 10.1}, "S2": {"Vzz_1e21_V_per_m2": 9.56, "asymmetry": 0.2, "Vzz_axis": "towards a neighbouring Si", "isotope": "33S", "quadrupole_coupling_size_MHz": 16.0, "highest_NQR_line_MHz": 8.07}, "S3": {"Vzz_1e21_V_per_m2": 10.6, "asymmetry": 0.29, "Vzz_axis": "towards a neighbouring Si", "isotope": "33S", "quadrupole_coupling_size_MHz": 17.7, "highest_NQR_line_MHz": 8.98}}}, "structure": {"cell": {"a": 6.912, "b": 7.27, "c": 8.476, "alpha": 85.14, "beta": 65.83, "gamma": 66.13}, "sites": [["Cs", "2i", 0.0999, 0.084, 0.1763], ["Tl", "2i", 0.2891, 0.3114, 0.6167], ["Si", "2i", 0.4352, 0.452, 0.1836], ["S", "2i", 0.2585, 0.5097, 0.0097], ["S", "2i", 0.2501, 0.6654, 0.3992], ["S", "2i", 0.4724, 0.8449, 0.7498]], "relaxed_in": "r²SCAN+rVV10", "starting_structure": "a calculated one from the Open Quantum Materials Database"}, "ground_state": {"method": "r²SCAN+rVV10", "program": "dft", "energy_above_hull_meV_per_atom": 0, "magnetic_order": "none"}, "notes_on_the_results": {"notes": ["By Löwdin's projections, S1's p orbital along the axis of Vzz holds 1.75 electrons, and the two across it 1.42 each on average; S2's p orbital along the axis of Vzz holds 1.35 electrons, and the two across it 1.65 each on average; S3's p orbital along the axis of Vzz holds 1.35 electrons, and the two across it 1.66 each on average. These counts move charge from anions to cations, so they compare only between sites with like neighbours, and to about 0.03 electron. In our tests such counts followed large changes of a gradient, but not always those of about 10%.", "Where the asymmetry is near 1, Vzz's sign and axis say little."]}, "run_times": {"this_property": ["r²SCAN+rVV10 single point with electric field gradients (12 atoms, 120 k-points): 17 s on 16 vCPUs (Intel Xeon).", "r²SCAN+rVV10 single point (12 atoms, 120 k-points): 26 s on 16 vCPUs (Intel Xeon).", "Together these used 11 vCPU-minutes."]}}